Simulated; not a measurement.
{"formula": "CaLa2MgFe", "space_group": "P4/mmm", "property": "relaxed structure and formation energy", "method": {"name": "r²SCAN", "program": "dft", "known_error": "On magnetic metals in our tests, it missed measured formation enthalpies by 0.08 eV per atom and volumes by 2% on average. Its competing phases and elements may have used any of our builds. Put on one zero, their energies agreed within 0.13 meV per atom in nine of ten, but about one magnetic run in fifty ended in another state."}, "notes": ["A learned potential took the relaxation's first steps, and DFT finished it. No distortion of lower symmetry was looked for, except any that an order of spins or orbitals brings, so the crystal may be unstable against one.", "The hull is built from a list of measured and predicted phases of these elements, in the same method. Most of those were relaxed by a learned potential and then loosely by DFT, which in a few left the potential's cell as it was.", "In our tests the cohesive energies of 22 transition metals missed by 0.4 eV per atom on average, and a compound carries its elements' errors in proportion.", "The states at the Fermi level are averaged over about 0.1 eV.", "Our list of phases has no other structure of this formula, so none was compared.", "r²SCAN puts the magnetic metals Cr, Fe and Co too low in energy beside many of their compounds, so one that has been made can seem unstable, most of all where that element is among its competing phases. In our tests, the formation energies of CoSb, Co₂P, Zr₂Co, HfCo₂, FeGe, FeSi and Cr₃Si lay about 0.1 to 0.2 eV per atom above measured ones, but those of Pt's alloys with Cr or Fe (CrPt₃, FePt, FePt₃ and Fe₃Pt) lay about as far below.", "r²SCAN can give a metal moments that are too large, or that the real one lacks, and can choose the wrong order."], "caution": "Some of these results are doubtful; see the notes after them.", "structure": {"cell": {"a": 5.373, "c": 5.401}, "sites": [["Ca", "1a", 0, 0, 0], ["La", "2e", 0, 0.5, 0.5], ["Mg", "1c", 0.5, 0.5, 0], ["Fe", "1d", 0.5, 0.5, 0.5]], "relaxed_in": "r²SCAN", "before_relaxation": {"source": "a calculated one from the Alexandria database", "space_group": "P4/mmm", "cell": {"a": 5.23, "c": 5.468}, "sites": [["Ca", "1a", 0, 0, 0], ["La", "2e", 0, 0.5, 0.5], ["Mg", "1c", 0.5, 0.5, 0], ["Fe", "1d", 0.5, 0.5, 0.5]]}}, "values": {"formation_energy_eV_per_atom": 0.169, "energy_above_hull_meV_per_atom": 224, "cohesive_energy_eV_per_atom": 3.1, "band_gap_eV": 0.0, "states_at_fermi_level_per_eV_per_atom": 0.63, "unenhanced_sommerfeld_coefficient_mJ_per_K2_per_mol_of_atoms": 1.47, "density_g_per_cm3": 4.24, "volume_Å3_per_atom": 31.18, "magnetic_order": "antiferromagnetic", "kind_of_order_is_decided_in_this_method": true, "net_moment_μB_per_formula_unit": 0.0, "dimensions_of_bonding": 3, "is_polar": false, "nearest_neighbours_Å": {"La–Fe": 2.69, "Mg–Fe": 2.7, "Ca–Mg": 3.8}, "neighbours": {"Ca": "4 Mg at 3.80 Å and 8 La at 3.81 Å [cuboctahedron]", "La": "2 Fe at 2.69 Å (180° apart), 4 La at 3.80 Å, 4 Ca at 3.81 Å and 4 Mg at 3.81 Å", "Mg": "2 Fe at 2.70 Å (180° apart), 4 Ca at 3.80 Å and 8 La at 3.81 Å", "Fe": "4 La at 2.69 Å and 2 Mg at 2.70 Å"}, "lowest_mixture_of_other_formulas": [{"formula": "La4Mg", "space_group": "I4/mmm", "share_of_atoms": 0.429, "formation_energy_eV_per_atom": -0.065, "structure_is_from": "the Materials Project"}, {"formula": "CaLaMg2", "space_group": "Fm-3m", "share_of_atoms": 0.229, "formation_energy_eV_per_atom": -0.12, "structure_is_from": "the Materials Project"}, {"formula": "Fe", "share_of_atoms": 0.2}, {"formula": "Ca", "share_of_atoms": 0.143}], "energy_above_that_mixture_meV_per_atom": 224}, "notes_on_the_results": {"notes": ["The formation energy is relative to fcc Ca, double hcp La, hcp Mg and ferromagnetic bcc Fe.", "Against the structure on which the magnetic orders were first compared, the lowest one's relaxation strains the crystal by up to 2.0%."]}, "run_times": {"relaxation_and_ground_state": ["The learned potential PET-OMat, first guess at the structure, which DFT may not use (5 atoms): 6 s on 4 vCPUs (Intel Xeon).", "r²SCAN single point, 15 runs: from 12 s (5 atoms, 54 k-points, spin-polarised) to 57 s (10 atoms, 128 k-points, spin-polarised, light settings) on 4 vCPUs (Intel Xeon), summing to 8.2 min.", "r²SCAN single point, 2 runs (10 atoms, 432 k-points, spin-polarised): 14 to 33 s each on 16 vCPUs.", "r²SCAN relaxation (5 atoms, 250 k-points, spin-polarised, 5 steps): 40 s on 4 vCPUs (Intel Xeon).", "r²SCAN relaxation, 2 runs (10 atoms, spin-polarised, 5 steps): 15 s (5×5×5 k-mesh) and 16 s (144 k-points) on 16 vCPUs (AMD EPYC).", "r²SCAN single point with band energies (10 atoms, 432 k-points, bands at 94 k-points, spin-polarised): 29 s on 16 vCPUs (AMD EPYC).", "Together these used 64 vCPU-minutes."]}}